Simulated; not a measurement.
{"formula": "ZnV2O6", "space_group": "Pbcn", "property": "point defect", "of": {"defect": "Li on Zn's site"}, "method": {"name": "HSE06 supercell at one k-point, with the atoms held where r²SCAN left them after a search in PBEsol, and corrected for its size", "program": "VASP 6.6.1, with our DFT code for the band gap and the permittivities, and pydefect 0.10.1 for the correction", "known_error": "Only two deep acceptors' levels were checked, which were 0.06 and 0.13 eV deeper than measured; it binds localised holes less deeply than our study in r²SCAN, by up to 2 eV in the widest gaps."}, "notes": ["Charges from +3 to −1 were calculated, in a supercell of 144 atoms whose images lie 11.1 Å apart. There, at one mean-value k-point, away from Γ, VASP relaxed 15 defect structures with PBEsol, and then, with r²SCAN, the best at each charge that the defect held. A relaxation stops, often at its first step in the second functional, once it is predicted to gain under 4 meV more in the first or 8 meV in the second, and that gain is counted. One that runs out of steps may have up to 50 meV left. The size correction (after Kumagai and Oba) uses a static permittivity of 22 to 34 by axis.", "This Li has no valence electron left to give once the defect's charge is −1, so at +1 the further holes are on the host's atoms. Only the nearest neighbours are listed, so longer bonds may be left out.", "In such a compound of V, HSE06's gap may be too wide as well as too narrow, and the levels' depths err with it.", "The remaining notes are on the crystal's structure and ground state.", "In our tests on thirteen oxides of pentavalent V, the gap in r²SCAN was from 13% narrower than the measured one to 30% wider, and more often wider."], "caution": "Some of these results are doubtful; see the notes after them.", "values": {"host_band_gap_eV": 3.51, "stable_charges": null, "transition_levels": [{"charges": "+1/-1", "above_valence_band_eV": null, "below_conduction_band_eV": null}]}, "structure": {"cell": {"a": 13.515, "b": 5.589, "c": 4.778}, "sites": [["Zn", "4c", 0, 0.188, 0.25], ["V", "8d", 0.1627, 0.3158, 0.7464], ["O", "8d", 0.0837, 0.1247, 0.5988], ["O", "8d", 0.0984, 0.3997, 0.0516], ["O", "8d", 0.2467, 0.3644, 0.4046]], "relaxed_in": "r²SCAN", "starting_structure": "a calculated one from the Materials Cloud three-dimensional crystals database, as copied in the data set Massive Atomic Diversity"}, "ground_state": {"method": "r²SCAN", "program": "our DFT code", "energy_above_hull_meV_per_atom": 11, "magnetic_order": "none"}, "notes_on_the_results": {"notes": ["VASP then ran HSE06 on three of the defect's structures and on the perfect cell, with the atoms held. Those are the states that were stable in r²SCAN or might become so, and the hybrid hasn't tested any other charge. The valence-band top is the perfect cell's highest level, moved by r²SCAN's step from its k-point to the true top, and the gap of 3.5 eV is HSE06's by our DFT code.", "The study in r²SCAN has these doubts. At a charge of +1, but for the move of the valence-band top to HSE06's, holes are bound hardly more deeply than in the perfect crystal, if at all, and may lie on the host. So that charge isn't counted. The charge 0 misses being stable by 0.33 eV. But its hole is taken to move with the valence-band top from r²SCAN to HSE06, which adds 0.64 eV, while those at +1 aren't, in much the same structure. So it may be stable, and its energy and levels aren't settled. Whether a charge more positive than 0 is stable isn't known, since that turns on an energy that this method can't give. The hybrid ran only on its structures, so a level beside a charge of +1 isn't settled here either.", "As the Fermi level rises through the gap, the defect's charge seems to go from +1 to −1. (+1/−1) isn't settled, and came out 0.91 eV above the valence-band top and 2.60 eV below the conduction-band bottom. It takes more than one electron at once (negative U), and there the charge 0 lies 0.36 eV higher.", "Counting from the valence-band top, the study from r²SCAN's energies, in the same gap, has (+1/−1) at 0.75 eV. Not all of that study's levels are settled.", "At a charge of −1, it has 6 O at 2.04 to 2.23 Å, where Zn had 6 O at 2.02 to 2.20 Å. At a charge of +1, it has 6 O at 2.02 to 2.22 Å, where Zn had 6 O at 2.02 to 2.20 Å, and one O atom has moved 1.0 Å off its site, and two O have formed a bond of 1.47 Å.", "At a charge of +1, HSE06 leaves a force of 1.4 eV/Å, net of any in the perfect cell, on an atom, so that state might gain up to some tenths of an eV by relaxing.", "The remaining notes are on the crystal's structure and ground state.", "Another structure of this formula, one from the Materials Project in space group C2/m, lies 6 meV per atom below the crystal."]}, "run_times": {"this_property": ["Our DFT code, r²SCAN single point (36 atoms, 24 k-points): 17 s on 4 vCPUs (AMD EPYC).", "Our DFT code, HSE06 single point with band energies (36 atoms, 24 k-points, bands at 6 k-points): 4.4 min on 16 vCPUs (AMD EPYC).", "Our DFT code, r²SCAN single point with band energies (36 atoms, 64 k-points, bands at 4 k-points): 8 s on 16 vCPUs (AMD EPYC).", "Our DFT code, r²SCAN DFPT Γ-point phonons, permittivity and Born charges with their ground state (36 atoms, 40 k-points, further k-points of its own for the field's response): 1.8 min on 16 vCPUs (AMD EPYC).", "pydefect, finite-size charge corrections, 23 runs: 2 to 7 s each on 4 vCPUs, summing to 76 s.", "Its runs, timed or not, include those on the perfect crystal, and the semilocal search for the defect's structures."]}}